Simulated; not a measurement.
{"formula": "SrZn2", "space_group": "Imma", "property": "electric field gradients and quadrupole couplings", "method": {"name": "r²SCAN", "program": "dft", "known_error": "In our tests on 74 crystals, 83 quadrupole couplings of various elements lay typically 10% from the measured ones, and within 25% four times in five, though small ones can be far off."}, "notes": ["The gradients are for atoms at rest. Vzz is the tensor's principal value of largest size. A coupling is the size of eQVzz/h, for the isotope's tabulated quadrupole moment Q (Stone, IAEA, INDC(NDS)-0833, 2021)."], "caution": "Some of these results are doubtful; see the notes after them.", "values": {"sites": {"Sr": {"Vzz_1e21_V_per_m2": 2.27, "asymmetry": 0.29, "isotope": "87Sr", "quadrupole_coupling_size_MHz": 16.7, "highest_NQR_line_MHz": 2.77}, "Zn": {"Vzz_1e21_V_per_m2": 1.87, "asymmetry": 0.7, "Vzz_axis": "at 67° to its shortest bond (to Zn)", "isotope": "67Zn", "quadrupole_coupling_size_MHz": 5.51, "highest_NQR_line_MHz": 1.53}}}, "structure": {"cell": {"a": 4.752, "b": 7.712, "c": 7.639}, "sites": [["Sr", "4e", 0, 0.25, 0.0547], ["Zn", "8h", 0, 0.0702, 0.6625]], "relaxed_in": "r²SCAN", "starting_structure": "a measured one from the Crystallography Open Database"}, "ground_state": {"method": "r²SCAN", "program": "dft", "energy_above_hull_meV_per_atom": 0, "magnetic_order": "none"}, "notes_on_the_results": {"notes": ["At Sr, a coarser mesh of k-points may change the gradient by up to a quarter, or by 0.04 × 10²¹ V/m² where it is small."]}, "run_times": {"this_property": ["r²SCAN single point with electric field gradients (6 atoms, 2,916 k-points): 16 s on 16 vCPUs (AMD EPYC).", "r²SCAN single point with electric field gradients (6 atoms, 1,296 k-points): 11 s on 4 vCPUs (AMD EPYC).", "Together these used 5.0 vCPU-minutes."]}}